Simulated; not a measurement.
{"formula": "AgBiFe2O6(O2)", "space_group": "P1", "property": "relaxed structure and formation energy", "method": {"name": "r²SCAN+U (U = 2.5 eV on Fe)", "program": "our DFT code", "known_error": "On oxides and halides with a U in our tests, it missed measured formation enthalpies by 0.03 eV per atom and volumes by 1% on average. Its competing phases and elements may have used one too. Put on one zero, their energies agreed within 0.13 meV per atom in nine of ten, but about one magnetic run in fifty ended in another state."}, "notes": ["The values with spin–orbit coupling rest on a further run, with no atom moved and the spins started along c. All the others leave it out. In our tests on four compounds of Pb, formation energies lay 0.12 eV per atom below measured enthalpies on average without the coupling, and 0.03 below with it.", "The hull is built from a list of measured and predicted phases of these elements, in the same method. Most of those were relaxed by a learned potential and then loosely by DFT, which in a few left the potential's cell as it was.", "The energies of the metals with a U, and of O₂, F₂ and Cl₂, each have a shift that is fitted to measured formation enthalpies.", "A label such as Fe1 counts that element's sites, in the structure's order.", "The formation energy is relative to fcc Ag, rhombohedral Bi, Fe's fitted energy and O₂'s fitted energy.", "Our list of phases has no other structure of this formula, so none was compared.", "Its gap is called direct or indirect in the zone of the magnetic cell, which is twice as large as the crystal's primitive cell and folds its bands.", "In our tests on oxides, the gap in r²SCAN with a U missed measured ones by 0.5 eV on average, and was about as often too wide as too narrow.", "r²SCAN+U can choose the wrong magnetic order, or give one to a crystal that really has none."], "caution": "Some of these results are doubtful; see the notes after them.", "values": {"formation_energy_eV_per_atom": -0.891, "energy_above_hull_meV_per_atom": 156, "band_gap_eV": 0.27, "gap_is_direct": false, "least_direct_gap_eV": 0.34, "density_g_per_cm3": 5.92, "volume_Å3_per_atom": 13.01, "magnetic_order": "antiferromagnetic", "kind_of_order_is_decided_in_this_method": true, "net_moment_μB_per_formula_unit": 0.0, "formation_energy_with_spin_orbit_eV_per_atom": -0.852, "band_gap_with_spin_orbit_eV": 0.25, "dimensions_of_bonding": 3, "is_polar": true, "nearest_neighbours_Å": {"O–O": 1.29, "Fe–O": 1.82, "Ag–O": 2.02, "Bi–O": 2.17}, "neighbours": {"Ag": "5 O (4 at 2.02 to 2.15 and 1 at 2.81 Å) [1 more O at 2.91 Å]", "Bi": "7 O at 2.17 to 2.90 Å", "Fe1": "6 O at 1.82 to 2.24 Å [FeO₆ octahedron, uneven bonds, angles 79 to 112°]", "Fe2": "6 O at 1.91 to 2.27 Å [FeO₆ octahedron, uneven bonds, angles 76 to 104°]", "O1 and O6": "1 Fe at 1.91 to 1.94 Å, 1 Ag at 2.02 to 2.05 Å and 1 Bi at 2.20 to 2.29 Å", "O2": "1 O at 1.29 Å, 1 Ag at 2.15 Å and 1 Fe at 2.27 Å", "O3": "2 Fe at 1.83 and 1.92 Å (101° apart), 1 Ag at 2.81 Å and 1 Bi at 2.90 Å", "O4": "1 O at 1.29 Å, 1 Fe at 2.24 Å (O–O–Fe 122°) and 1 Bi at 2.67 Å", "O5 and O8": "2 Fe at 1.82 to 2.00 Å and 1 Bi at 2.17 to 2.36 Å", "O7": "2 Fe at 2.06 and 2.10 Å, 1 Ag at 2.08 Å and 1 Bi at 2.50 Å"}, "shortest_distances_of_other_pairs_Å": {"Fe–Fe": 2.9, "Ag–Bi": 3.29, "Bi–Fe": 3.35, "Ag–Fe": 3.37}, "lowest_mixture_of_other_formulas": [{"formula": "Fe2O3", "space_group": "R-3c", "share_of_atoms": 0.417, "formation_energy_eV_per_atom": -1.703, "structure_is_from": "the Materials Project"}, {"formula": "BiO2", "space_group": "C2/c", "share_of_atoms": 0.25, "formation_energy_eV_per_atom": -1.199, "structure_is_from": "the Materials Project"}, {"formula": "AgO", "space_group": "P2_1/c", "share_of_atoms": 0.167, "formation_energy_eV_per_atom": -0.23, "structure_is_from": "the Materials Project"}, {"formula": "O2", "share_of_atoms": 0.167}], "energy_above_that_mixture_meV_per_atom": 156}, "structure": {"cell": {"a": 5.176, "b": 5.337, "c": 6.199, "alpha": 68.15, "beta": 79.24, "gamma": 85.45}, "sites": [["Ag", "1a", 0, 0, 0], ["Bi", "1a", 0.7202, 0.2356, 0.4101], ["Fe", "1a", 0.1661, 0.7362, 0.5416], ["Fe", "1a", 0.6193, 0.585, 0.7795], ["O", "1a", 0.0857, 0.0571, 0.2833], ["O", "1a", 0.3254, 0.7204, 0.0362], ["O", "1a", 0.3332, 0.4316, 0.7141], ["O", "1a", 0.4097, 0.6599, 0.2328], ["O", "1a", 0.4415, 0.907, 0.5714], ["O", "1a", 0.7088, 0.2727, 0.0322], ["O", "1a", 0.8848, 0.8774, 0.7515], ["O", "1a", 0.8933, 0.5498, 0.5281]], "relaxed_in": "r²SCAN+U (U = 2.5 eV on Fe)", "before_relaxation": {"source": "a calculated one from the Alexandria database", "space_group": "P1", "cell": {"a": 5.332, "b": 5.339, "c": 6.223, "alpha": 70.25, "beta": 78.61, "gamma": 83.37}, "sites": [["Ag", "1a", 0, 0, 0], ["Bi", "1a", 0.7096, 0.2339, 0.4263], ["Fe", "1a", 0.1764, 0.7311, 0.5354], ["Fe", "1a", 0.638, 0.587, 0.7708], ["O", "1a", 0.0787, 0.0542, 0.2863], ["O", "1a", 0.3314, 0.7168, 0.0315], ["O", "1a", 0.3881, 0.4125, 0.6877], ["O", "1a", 0.4173, 0.662, 0.2276], ["O", "1a", 0.4616, 0.9022, 0.57], ["O", "1a", 0.7147, 0.2901, 0.0388], ["O", "1a", 0.8956, 0.8735, 0.7444], ["O", "1a", 0.9071, 0.5115, 0.5294]]}}, "repeats": [{"of": "relaxation and ground state", "report": ["VASP relaxed AgBiFe₂O₆(O₂) again in r²SCAN+U, from our DFT code's structure and magnetic order, with VASP's own PAW files. Our DFT code's values are in brackets.", "It has space group P1, with a = 5.165 Å (5.176 Å), b = 5.340 Å (5.337 Å), c = 6.194 Å (6.199 Å), α = 68.20° (68.15°), β = 79.22° (79.24°), γ = 85.42° (85.45°), and no atom shifted by more than 0.012 Å within the cell.", "Formation energy: −0.897 eV per atom (−0.891).", "Volume: 12.98 Å³ per atom (13.01).", "Gap: 0.27 eV (0.27).", "Largest site moment: 3.82 μB (3.79).", "VASP's U acts within its atomic spheres, on other orbitals than our DFT code's, so the codes differ more than they would without a U. VASP's fitted energies for Fe and O were matched to our DFT code's results, so the formation energies agree partly by construction.", "In the repeat of the ground state's state, each element's largest moment in μB is Fe 3.82 (3.79) and O 0.33 (0.33).", "The repeat ended in the magnetic order that it was started in.", "VASP can't search for the lowest filling of the d orbitals, so it was started from the one that our DFT code found, and kept that. Started from free atoms instead, it finds the same filling."], "run_times": {"this_calculation": ["The learned potential PET-OMat, finite-difference Hessian to precondition DFT's relaxation (24 atoms): 18 s on 4 vCPUs (AMD EPYC)."]}}], "notes_on_the_results": {"notes": ["DFT reaches this structure both by itself and after a learned potential has taken the relaxation's first steps. No distortion of lower symmetry was looked for, except any that an order of spins or orbitals brings, so the crystal may be unstable against one.", "Occupations of the d shells' natural orbitals, out of 1 for each spin, with U = 2.5 eV on Fe: Fe1, majority 0.99 × 3, 0.97, 0.72 and minority 0.38, 0.26, 0.19, 0.16, 0.15; Fe2, majority 1.00, 0.99 × 2, 0.98, 0.96 and minority 0.28, 0.25, 0.13, 0.11, 0.10.", "The electrons with a U may settle in several states, and this is the lowest that a search found in this cell.", "Spin–orbit coupling changes the gap little, and narrows the direct gaps little on average, so the bands are taken not to be inverted by it."]}, "run_times": {"relaxation_and_ground_state": ["The learned potential PET-OMat, first guess at the structure, which DFT may not use (12 atoms): 9 s on 4 vCPUs (Intel Xeon).", "Our DFT code, r²SCAN+U single point, 8 runs: from 15 s (12 atoms, 120 k-points, light settings) to 36 s (12 atoms, 72 k-points, spin-polarised) on 4 vCPUs (AMD EPYC), summing to 3.4 min.", "Our DFT code, r²SCAN+U single point, 24 runs (spin-polarised): from 15 s (12 atoms, 144 k-points, light settings) to 67 s (24 atoms, 144 k-points) on 16 vCPUs, summing to 13 min.", "Our DFT code, r²SCAN+U search for the lowest filling of the orbitals, 3 runs (spin-polarised, light settings): from 25 s (12 atoms, 18 k-points) to 34 s (24 atoms, 12 k-points) on 4 vCPUs (AMD EPYC), summing to 86 s.", "Our DFT code, r²SCAN+U relaxation, 7 runs: from 32 s (12 atoms, 120 k-points, 12 steps) to 2.2 min (12 atoms, 280 k-points, spin-polarised, 15 steps) on 16 vCPUs (AMD EPYC), summing to 6.8 min.", "Our DFT code, r²SCAN+U single point with band energies, 3 runs (24 atoms, spin-polarised): from 20 s (40 k-points, bands at 15 k-points) to 2.1 min (144 k-points, bands at 227 k-points) on 16 vCPUs (AMD EPYC), summing to 3.4 min.", "Our DFT code, r²SCAN+U+SOC single point with band energies, 2 runs (24 atoms, 40 k-points): 5.4 min (bands at 15 k-points) and 36 min (with a search for the band edges over many further k-points) on 16 vCPUs (AMD EPYC).", "Together these used 18 vCPU-hours."]}}